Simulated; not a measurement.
{"material": "amorphous Sn₆₉Zn₃₁ oxide", "nominal_atomic_percent": {"O": 62.83, "Sn": 25.65, "Zn": 11.52}, "how_its_cells_were_made": "The learned potential PET-MAD-S 1.6 cooled 6 melts of about 101 atoms (starting temperature 3400 to 3800 K) at 75 to 83 K/ps, with its pressure corrected to DFT's, to 45% of their starting temperature, and then to 300 K in a few ps. VASP, in r²SCAN+rVV10 without spin, then relaxed each glass's atoms and volume at 0 K. Springs kept the hot anions from pairing. So fast a quench leaves more disorder than a real glass has, and the composition may really crystallise or unmix.", "cell": "Number 6 of 6. One cell's values scatter about the glass's.", "atoms_in_the_cell": {"O": 64, "Sn": 26, "Zn": 12}, "structure": {"method": "A learned potential's quench, last relaxed in r²SCAN+rVV10 by our DFT code.", "cubic_cell_side_angstrom": 10.792, "positions_angstrom": {"O": [[0.12, 4.95, 2.77], [5.31, 10.42, 0.59], [8.79, 3.1, 3.08], [3.04, 8.63, 3.8], [9.9, 2.62, 0.66], [0.81, 0.85, 1.47], [10.43, 10.45, 6.74], [5.12, 1.32, 8.11], [7.13, 7.87, 5.19], [2.0, 8.44, 6.54], [6.81, 2.34, 4.6], [1.35, 1.79, 6.9], [10.49, 7.37, 7.17], [9.61, 5.37, 5.25], [9.83, 1.71, 8.79], [0.86, 2.62, 4.07], [9.32, 10.57, 0.96], [10.43, 9.97, 9.35], [7.0, 1.43, 1.6], [9.83, 2.6, 6.03], [3.95, 1.34, 5.84], [5.1, 6.64, 4.12], [1.42, 7.38, 8.98], [6.22, 4.26, 1.7], [9.89, 8.54, 4.7], [5.51, 0.12, 3.58], [7.36, 3.4, 6.96], [7.24, 3.24, 10.09], [4.95, 4.05, 5.97], [3.65, 6.58, 1.63], [8.35, 8.87, 7.49], [9.15, 6.99, 9.59], [9.01, 5.01, 0.74], [1.23, 4.59, 6.67], [1.77, 1.6, 9.61], [6.69, 6.03, 9.94], [2.74, 4.71, 4.18], [4.6, 9.4, 5.9], [1.68, 10.63, 4.87], [4.16, 6.45, 6.83], [5.8, 8.75, 8.0], [9.23, 7.59, 2.12], [0.85, 4.31, 9.55], [3.27, 3.27, 8.26], [1.25, 6.75, 4.23], [7.52, 9.63, 2.67], [3.69, 5.18, 10.3], [0.65, 8.94, 2.69], [0.81, 6.32, 0.56], [7.06, 5.07, 4.49], [4.39, 2.8, 2.96], [2.39, 9.02, 0.36], [4.44, 2.15, 0.08], [4.05, 7.79, 9.51], [6.48, 6.95, 1.67], [3.13, 0.54, 2.7], [1.97, 3.52, 1.19], [7.36, 0.5, 6.51], [9.61, 0.47, 3.88], [9.56, 4.61, 8.07], [7.51, 0.36, 9.53], [7.42, 6.26, 7.23], [7.44, 8.56, 10.57], [2.84, 10.08, 8.35]], "Sn": [[7.27, 7.68, 8.75], [8.21, 6.84, 0.62], [10.76, 0.88, 10.49], [3.24, 6.6, 3.6], [3.78, 10.56, 4.49], [8.36, 3.67, 5.08], [8.91, 7.28, 5.95], [0.19, 4.38, 0.84], [1.16, 8.69, 4.7], [5.87, 5.92, 5.86], [10.71, 6.09, 8.73], [7.35, 10.37, 0.6], [5.87, 2.14, 6.4], [5.3, 5.67, 0.65], [0.77, 9.11, 7.97], [2.56, 7.08, 10.69], [9.52, 9.51, 2.75], [0.72, 4.72, 4.67], [3.89, 8.35, 7.49], [4.88, 1.21, 1.88], [2.89, 3.26, 10.23], [3.1, 1.28, 7.78], [0.2, 1.09, 5.35], [0.13, 3.14, 7.81], [8.76, 0.07, 7.97], [7.92, 3.28, 1.19]], "Zn": [[6.56, 7.89, 3.33], [3.23, 4.57, 6.76], [10.36, 1.92, 2.59], [6.53, 9.53, 6.3], [7.7, 4.36, 8.62], [7.4, 0.71, 3.7], [2.53, 2.88, 3.03], [4.01, 9.62, 10.27], [1.94, 10.12, 1.81], [5.7, 3.91, 3.65], [0.21, 6.89, 2.39], [6.06, 1.82, 9.68]]}}, "density": {"method": "The volume that VASP's r²SCAN+rVV10 gave after the learned potential's quench.", "known_error": "It was 4% from the measured density (root mean square) in 45 oxide glasses and dense films.", "g_per_cm3": 6.47}, "thermal_conductivity": {"method": "Calculated by the harmonic theory of Allen and Feldman, in r²SCAN+rVV10 without spin, by our plane-wave PAW DFT code. That relaxed the cell's atoms again at its volume, to 0.003 eV/Å, and found its force constants by perturbation theory, at 500 eV and Γ. They were interpolated to 4×4×4 wavevectors, with the long-ranged forces of the Born charges. A mode's diffusivity sums its couplings to the others by the heat flux, and we gave that sum's delta function a Gaussian's standard deviation of 1 meV, which is four spacings of the lower half of the modes. The modes have Bose–Einstein statistics, and the structure is frozen at every temperature. Anharmonicity, the long free paths of sound waves, any electrons' heat and a film's interfaces are left out.", "known_error": "It usually reads low, and it failed its check on films. For about 55 bulk oxide glasses at room temperature, it gave a median 0.8 of the measured value, and 0.65 to 1.1 for eight in ten. About a quarter of those were measured as diffusivities, which we multiplied by our own heat capacities. For 19 oxide and nitride films the median was 0.8 too, but that range was 0.5 to 1.6, and it predicted the changes between one laboratory's films no better than assuming none. In–Zn and In–Ga–Zn oxides read 0.45 to 0.75, and no oxide of Hf or Zr could be checked. Other temperatures are nearly unchecked, and the cold values can be much lower still, as Si₃N₄'s was at 100 K.", "at_300_k_w_per_m_k": 0.867, "along_x_y_and_z_at_300_k_w_per_m_k": [0.948, 0.817, 0.836], "by_temperature_w_per_m_k": {"100 K": 0.466, "150 K": 0.627, "200 K": 0.737, "250 K": 0.814, "300 K": 0.867, "400 K": 0.932, "500 K": 0.968, "600 K": 0.989}}, "dielectric_response": {"method": "Perturbation theory in r²SCAN+rVV10 by our DFT code, on a shifted 2×2×2 mesh, with the ions' part from the harmonic modes at Γ. One soft mode can dominate that part in a cell.", "known_error": "These weren't themselves checked against measurements. In 356 oxide cells both constants were a median 2% above those of a method in VASP, whose static constant erred by about 25% against measured oxides. That one was 1.6 to 1.8 times too high for five of nine films with much La or Zr, and only 0.4 to 0.6 of the four highest measured constants, those of Nb₂O₅, SrTa₂O₆, LaLuO₃ and a bismuth borate.", "electronic_dielectric_constant": 4.36, "static_dielectric_constant": 14.5, "mean_born_charges_e": {"O": -2.09, "Sn": 4.12, "Zn": 2.23}}, "run_times": ["r²SCAN+rVV10 relaxation, perturbation theory with a field and Allen–Feldman sums in our DFT code (102 atoms): 596 s on 16 vCPUs (AMD EPYC)."]}